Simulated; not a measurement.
{"formula": "Bi2WO6", "space_group": "Pca2_1", "property": "the gap, split-off energies, and Rashba and valley splittings of an insulator", "method": {"name": "a study of the band edges with spin–orbit coupling, starting from the crystal as relaxed in r²SCAN", "program": "dft", "settings": {"functional": "r2SCAN"}, "run_in": "r²SCAN with spin–orbit coupling", "as_run": ["The DFT code calculated the crystal again in r²SCAN with spin–orbit coupling, self-consistently and with no atom moved."], "in_general": "The DFT code finds the band edges self-consistently with spin–orbit coupling, on the ground state's structure. A Rashba or other linear coefficient is half the slope at which the spins' branches part, from where time reversal joins them. In r²SCAN, split-off energies lie typically 5% under the measurements in Carrier and Wei (arXiv:cond-mat/0403409). One giant Rashba splitting matches Sakano's photoemission (arXiv:1205.3005). The gaps are too narrow. The DFT code gives the levels and spins. Our own scripts take their differences and slopes, and take the crystal field out of a split-off energy by Hopfield's model."}, "notes": ["The DFT code calculated the crystal again in r²SCAN with spin–orbit coupling, self-consistently and with no atom moved."], "structure": {"cell": {"a": 5.48, "b": 16.569, "c": 5.5}, "sites": [["Bi", "4a", 0.0228, 0.0768, 0], ["Bi", "4a", 0.0242, 0.5768, 0.4917], ["W", "4a", -0.0042, 0.7503, 0.0297], ["O", "4a", 0.0701, 0.1422, 0.6092], ["O", "4a", 0.0755, 0.643, 0.0977], ["O", "4a", 0.2149, 0.7694, 0.7952], ["O", "4a", 0.2283, 0.2688, 0.8498], ["O", "4a", 0.2356, 1.0003, 0.2863], ["O", "4a", 0.2352, 0.5005, 0.7766]], "relaxed_in": "r²SCAN", "starting_structure": "a measured one from the Crystallography Open Database"}, "values": {"band_gap_with_spin–orbit_coupling_in_r²SCAN_in_eV": 2.5, "split-off_energy_of_the_valence_edge_in_r²SCAN_in_eV": null, "spin_splitting_at_the_valence_edge_in_r²SCAN_in_meV": 4, "linear_coefficient_of_the_valence_edge's_spin_splitting_in_r²SCAN_in_eV_Å": 0.02, "share_of_Rashba's_pattern_in_the_valence_edge's_spins_in_r²SCAN_in_%": 0, "share_of_the_valence_edge's_spins_on_one_axis_in_r²SCAN_in_%": null, "overall_share_of_the_valence_edge's_spins_on_one_axis_in_r²SCAN_in_%": null, "split-off_energy_of_the_conduction_edge_in_r²SCAN_in_eV": null, "spin_splitting_at_the_conduction_edge_in_r²SCAN_in_meV": 191, "linear_coefficient_of_the_conduction_edge's_spin_splitting_in_r²SCAN_in_eV_Å": 0.63, "share_of_Rashba's_pattern_in_the_conduction_edge's_spins_in_r²SCAN_in_%": 40, "share_of_the_conduction_edge's_spins_on_one_axis_in_r²SCAN_in_%": 99, "overall_share_of_the_conduction_edge's_spins_on_one_axis_in_r²SCAN_in_%": 99, "valley_splitting_of_the_valence_edge_in_r²SCAN_in_meV": 0}, "notes_on_the_results": {"notes": ["Band gap with the coupling: 2.50 eV, indirect, from a point near k = (0.08, 0, 0) to a point near k = (0.16, 0.04, 0), against 2.57 eV without it. At the conduction edge's k-point the direct gap is only 7.1 meV wider. Here k is in the reciprocal axes of the conventional cell.", "Without the coupling, neither edge is a threefold level that lies clear of the other bands, so no split-off energy is given.", "Spins at the valence edge: the band's two branches lie 4.1 meV apart. The edge lies 0.096 Å⁻¹ from Γ, where time reversal makes them meet, and 1.0 meV higher than the band there. Near Γ they have no splitting that is linear in k, or one with a coefficient under 0.05 eV Å. The fit gives about 0.022, which is too small for this tool to resolve.", "Spins at the conduction edge: the next level's spin isn't opposed to the edge's. The edge and the nearest level with an opposed spin lie 191 meV apart. The edge lies 0.180 Å⁻¹ from Γ, where time reversal makes them meet, and 86 meV lower than the band there. Near Γ they part by 2αk, with a linear coefficient α of 0.63 eV Å along [1 0 0] and next to nothing across it. The spins keep mostly to one axis, along [0 1 0]. Their component along it makes up 99% of their squared length, with each direction of k weighted by its splitting squared. Rashba's pattern makes up 40% of the spins' squared length, with the same weights."]}, "run_times": {"this_calculation": ["r²SCAN+SOC single point with band energies (36 atoms, 18 k-points, with a search for the band edges over many further k-points): 3.6 min on 16 vCPUs (AMD EPYC)."]}}